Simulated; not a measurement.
{"title": "First ligand exchange, on Si(100)-(2×1), with one OH and one H on each dimer, and every OH on the same side of the row: MgCp₂ binds at O–H and loses Cp as CpH", "sort": "first ligand exchange", "process": "Steps of this sort occur in a precursor's half-cycle of atomic layer deposition. These molecules and this surface are one of many combinations that were calculated for comparison, and need not be a working process.", "equation": "O–H* + MgCp₂ → O–Mg(C₅H₅)* + CpH", "notation": "A star marks what is bound to the surface. Cp is cyclopentadienyl.", "surface": "Si(100)-(2×1), with one OH and one H on each dimer, and every OH on the same side of the row", "molecules": ["MgCp₂, bis(cyclopentadienyl)magnesium", "CpH, cyclopentadiene"], "series": [{"series": "on several surfaces: MgCp₂ binds at X–H and loses Cp as CpH", "what_changes": "the surface", "here": "Si(100)-(2×1), with one OH and one H on each dimer, and every OH on the same side of the row"}, {"series": "on Si(100)-(2×1), with one OH and one H on each dimer, and every OH on the same side of the row: MgCp₂ loses one Cp after another, the first as it arrives from the gas", "what_changes": "the number of ligands already lost", "here": 0}], "method": {"slab": "The slab was cut from the bulk crystal, with 7 atomic layers and an H-capped back. The lowest 2 layers and their H are held. The best arrangements from annealing with the learned potential PET-MAD-S were at most 0.01 eV lower in DFT. The cell has r²SCAN+rVV10's own lattice constants. For this record DFT relaxed all but the 32 held atoms of the slab's 84 (Si₅₆H₂₄O₄), in a periodic cell of 10.87 by 10.87 Å at 90° (1.18 nm²) that is 27.5 Å high. Any DFT that went into making the slab beforehand, as for its lattice constants, was done in our DFT code, another plane-wave PAW code.", "dft": "Plane-wave PAW DFT in VASP 6.6.1, with a cutoff of 500 eV, a 2×2 mesh of k-points shifted from Γ by 0.5 and 0.5 of a step, Gaussian smearing of 0.01 eV and a dipole correction. Each gas is one molecule in a box, at the same cutoff. The PAW datasets are VASP's C_GW_new, H_GW, Mg, O_GW_new and Si, whose projectors are applied in real space on slabs. Structures were converged on r²SCAN+rVV10's own forces, to 0.03 eV/Å unless a doubt says otherwise, by our optimiser, in which a learned potential only chooses the next point. Each energy is then a single point from a fresh start, with its total moment held at a whole number. Where a closed shell on a slab had orbitals that polarise easily, or a narrow gap, a start with opposed moments was tried too, and a triplet if that won, if the gap was narrow or, in r²SCAN+rVV10, if one atom had filled and empty levels close together. A molecule with a small gap was tried at other total moments. Other methods began from r²SCAN+rVV10's moments, and on a slab kept an open shell's total. The lowest state is given, and that search can miss a lower one. The values in HSE06-D3(BJ), rev-vdW-DF2 and RPBE are such single points on r²SCAN+rVV10's structures, and not those methods' own minima or saddles. RPBE has no dispersion term, so can put a state that dispersion binds, as it does a large adsorbed molecule, far too high. Short launches in RPBE start each run, seed its spins, and print the charges of r²SCAN+rVV10's orbitals, which they then hold still. Their energies and forces, of which VASP can warn, aren't used.", "search": "Paths were searched with the potential PET-MAD (PET-MAD-S 1.6, learned from r²SCAN without spin), with D3(BJ) added. From 4 choices of reacting atoms it relaxed 212 poses with the bonds half made, tried to climb from 32 of them to saddles, and drove the bonds from 20 other starts, and found 50 paths, repeats included. The choices were of these sorts: at an OH bonded to one Si, with that group's own hydrogen; at an OH bonded to one Si, with that group's own hydrogen, from a start that also touches an OH bonded to one Si. A second learned potential made 165 further searches for saddles and relaxed 200 poses of the adsorbed gas. 10 of the lowest paths were then tried in DFT. The record gives one that runs downhill from the gas if there is one, and otherwise the lowest, preferring those without side reactions. Each saddle has a negative curvature in DFT, and was followed down on both sides. A lower path, or another reaction altogether, may exist. Any barrier between the gas and the path's start wasn't searched for in DFT.", "clusters": "A value “on a cluster” is the slab's in HSE06-D3(BJ), plus the named method's less HSE06-D3(BJ)'s on C10H18MgO2Si3, which is cut from each structure around the reacting atoms, with H on its 6 cut bonds. A gas is its own cluster. Those runs are PySCF's, all-electron and scalar-relativistic (X2C), with density fitting and no counterpoise correction. The functionals are in x2c-TZVPPall with added diffuse functions, and the VV10 and rVV10 terms are evaluated on densities that were converged without them. Whatever the cluster leaves out, such as most of a molecule's binding by dispersion, stays the hybrid's. As a test of the cut, the change from r²SCAN+rVV10 to HSE06-D3(BJ) in the barrier differs by 0.00 eV between cluster and slab, or 0% of that value. In six other cases, ωB97M-V's values on a cluster lay a mean 0.07 eV (6%) from its values on the whole slab in our DFT code, mostly binding more, and 0.19 eV (25%) for one adsorption.", "zero_point_terms": "They are harmonic, from the vibrations of 17 atoms at and around the reacting bonds, with all the others held. Each is for r²SCAN+rVV10's own states, and needn't suit a method whose value is between others. None is given for a value whose free molecule isn't wholly among those atoms. DFT's are from central differences of 0.03 Å, which soften the turning of an X–H, so that a free H₂'s or HF's reads up to about 200i cm⁻¹. "}, "known_errors": ["This sort of step missed our check against measurements. Against 4 measured apparent activation energies, of silanes with silica's OH and of water with Al–CH₃, with zero-point terms added, r²SCAN+rVV10 was off by 0.27 eV on average (31% of their mean size), and too low in 2. On the same structures the error was 0.26 eV (30%) in HSE06-D3(BJ), 0.28 eV (33%) in rev-vdW-DF2, 0.48 eV (56%) in RPBE. Of 5 differences over 0.3 eV between those cases, r²SCAN+rVV10 had the right sign in 3, and was off by 0.45 eV (55%) on average. One reference was measured in supercritical CO₂, and one is our slope through two measured rates. No barrier of a metal precursor, or on a nitride, was checked. As a rough test of energies, one molecule's ligand exchanges in r²SCAN+rVV10 released this share of a whole cycle's measured heat, which includes the film's condensation: 72% for Al₂O₃. These checks, and any counts of repeated searches, are from calculations in our DFT code, another code. On our DFT code's structures for 81 cases, VASP's barriers and energies differed from that code's by a mean 0.016 eV in r²SCAN+rVV10 (1.4% of their mean size), by 0.009 eV or less in HSE06-D3(BJ) and RPBE (under 1%), and by 0.031 eV in rev-vdW-DF2 (3%). In the 38 quickest of 64 cases that were repeated whole, r²SCAN+rVV10's values differed by a median 0.013 eV (1%). But three of those searches ended with another path or site, and had values up to fourfold, or 1.5 eV, apart.", "In 97 random steps of this kind, searched with one potential, a second search with twice the tries found a path more than 0.1 eV lower, or one with no barrier, in 16, where barriers averaged 0.9 eV. Three slower ones hadn't ended, and neither search can find a mechanism that wasn't among its routes.", "In our DFT code, a finer k-mesh moved barriers and reaction energies by under 0.01 eV on average (under 1%), and by 0.17 eV at most.", "Energies are electronic ones, extrapolated to no smearing, with no zero-point, thermal or entropy terms and no spin–orbit coupling. They hold for this slab and coverage, and the slab's size wasn't varied for this case."], "doubts": ["Some of these results are doubtful; see the notes after them."], "reacting_bonds": {"site_and_mechanism": "at an OH bonded to one Si, with that group's own hydrogen, from a start that also touches an OH bonded to one Si", "bonds_to_form": ["H82–C86", "Mg85–O81"], "bonds_to_break": ["O81–H82"], "pairs_that_the_search_drew_together": ["Mg85–O75"], "bonds_free_to_break_or_stay": ["Mg85–C86", "Mg85–C87", "Mg85–C88", "Mg85–C89", "Mg85–C90"]}, "outcome": "One saddle was found on the path.", "values": [{"quantity": "barrier", "definition": "The energy of the saddle less that of the path's start.", "eV": {"r²SCAN+rVV10": 0.24, "HSE06-D3(BJ)": 0.32, "rev-vdW-DF2": 0.21, "RPBE": 0.21, "ωB97M-V on a cluster": 0.37}, "agreement": "The slab's 3 methods with dispersion span 0.11 eV, or 46% of r²SCAN+rVV10's value.", "zero_point_term_to_add_eV": {"r²SCAN+rVV10": -0.1}}, {"quantity": "saddle's energy from the gas", "definition": "The energy of the saddle less that of the reactants apart. It's negative where the saddle lies below the gas's level.", "eV": {"r²SCAN+rVV10": -0.5, "HSE06-D3(BJ)": -0.5, "rev-vdW-DF2": -0.53, "RPBE": 0.89, "ωB97M-V on a cluster": -0.38}, "agreement": "The slab's 3 methods with dispersion agree on the sign, and span 0.03 eV, or 6% of r²SCAN+rVV10's value. RPBE, without dispersion, has the opposite sign to r²SCAN+rVV10."}, {"quantity": "reverse barrier", "definition": "The energy of the saddle less that of the path's end.", "eV": {"r²SCAN+rVV10": 0.42, "HSE06-D3(BJ)": 0.47, "rev-vdW-DF2": 0.4, "RPBE": 0.55, "ωB97M-V on a cluster": 0.68}, "agreement": "The slab's 3 methods with dispersion span 0.07 eV, or 17% of r²SCAN+rVV10's value.", "zero_point_term_to_add_eV": {"r²SCAN+rVV10": -0.15}}, {"quantity": "largest rise", "definition": "Each method's own largest rise from one state to a later one, between the reactants and the products, among the states that it calculated. In r²SCAN+rVV10 it's from the path's start to the saddle.", "eV": {"r²SCAN+rVV10": 0.24, "HSE06-D3(BJ)": 0.32, "rev-vdW-DF2": 0.21, "RPBE": 0.89, "ωB97M-V on a cluster": 0.37}, "agreement": "The slab's 3 methods with dispersion span 0.11 eV, or 46% of r²SCAN+rVV10's value.", "zero_point_term_to_add_eV": {"r²SCAN+rVV10": -0.1}}, {"quantity": "adsorption energy", "definition": "The energy of the path's start less that of the reactants apart. It's negative where the gas binds, before it reacts. In that state a ligand has slipped on its centre (Mg85–C86, Mg85–C89 and Mg85–C90 parted). Only places near the reacting sites were searched.", "eV": {"r²SCAN+rVV10": -0.74, "HSE06-D3(BJ)": -0.82, "rev-vdW-DF2": -0.74, "RPBE": 0.68, "ωB97M-V on a cluster": -0.75}, "agreement": "The slab's 3 methods with dispersion agree on the sign, and span 0.08 eV, or 11% of r²SCAN+rVV10's value. RPBE, without dispersion, has the opposite sign to r²SCAN+rVV10."}, {"quantity": "reaction energy", "definition": "The energy of the products apart less that of the reactants apart. It's negative where the step releases energy. The surface after was relaxed from this path's end, and may not be in its lowest form.", "eV": {"r²SCAN+rVV10": -0.79, "HSE06-D3(BJ)": -0.85, "rev-vdW-DF2": -0.87, "RPBE": -0.54, "ωB97M-V on a cluster": -0.93}, "agreement": "The slab's 3 methods with dispersion agree on the sign, and span 0.08 eV, or 10% of r²SCAN+rVV10's value. RPBE, without dispersion, has the same sign as r²SCAN+rVV10."}, {"quantity": "reaction energy before anything leaves", "definition": "The energy of the path's end less that of the reactants apart.", "eV": {"r²SCAN+rVV10": -0.92, "HSE06-D3(BJ)": -0.97, "rev-vdW-DF2": -0.93, "RPBE": 0.34, "ωB97M-V on a cluster": -1.06}, "agreement": "The slab's 3 methods with dispersion agree on the sign, and span 0.05 eV, or 5% of r²SCAN+rVV10's value. RPBE, without dispersion, has the opposite sign to r²SCAN+rVV10."}, {"quantity": "desorption energy of what leaves", "definition": "The energy of the products apart less that of the path's end. It includes the surface's relaxation afterwards, and no barrier to it was searched for.", "eV": {"r²SCAN+rVV10": 0.13, "HSE06-D3(BJ)": 0.12, "rev-vdW-DF2": 0.06, "RPBE": -0.88, "ωB97M-V on a cluster": 0.12}, "agreement": "The slab's 3 methods with dispersion agree on the sign, and span 0.07 eV, or 54% of r²SCAN+rVV10's value. RPBE, without dispersion, has the opposite sign to r²SCAN+rVV10.", "zero_point_term_to_add_eV": {"r²SCAN+rVV10": -0.04}}], "rate_constants": {"about": "log₁₀ of rates in s⁻¹ over one saddle at one site, by harmonic transition-state theory. Each takes its method's energies, and r²SCAN+rVV10's quantum vibrations of the atoms that the zero-point terms cover, with those under 50 cm⁻¹ raised to that. The spread is that of the methods with dispersion. It isn't the whole error, since tunnelling, other paths, anharmonic motion and the other atoms' entropy are left out. None is given where a barrier is too low for the theory, or from a molecule that the method binds by under 3kT. They haven't been checked against measurements, and aren't rates of growth or etching.", "tables": [{"of": "From the path's start over the saddle. The molecule can desorb instead, so this doesn't rank gases by how readily they react.", "rates": [{"celsius": 100, "log10_per_second": {"r²SCAN+rVV10": 10.8, "HSE06-D3(BJ)": 9.7, "rev-vdW-DF2": 11.2, "RPBE": null, "ωB97M-V on a cluster": 9.0}, "spread_in_decades": 2.2}, {"celsius": 200, "log10_per_second": {"r²SCAN+rVV10": 11.3, "HSE06-D3(BJ)": 10.4, "rev-vdW-DF2": 11.6, "RPBE": null, "ωB97M-V on a cluster": 9.8}, "spread_in_decades": 1.8}, {"celsius": 300, "log10_per_second": {"r²SCAN+rVV10": 11.6, "HSE06-D3(BJ)": 10.9, "rev-vdW-DF2": 11.8, "RPBE": null, "ωB97M-V on a cluster": 10.4}, "spread_in_decades": 1.4}, {"celsius": 400, "log10_per_second": {"r²SCAN+rVV10": 11.8, "HSE06-D3(BJ)": 11.2, "rev-vdW-DF2": 12.0, "RPBE": null, "ωB97M-V on a cluster": 10.8}, "spread_in_decades": 1.2}]}]}, "notes": ["A separate search over sites and conformers found no product of this equation alone that lies more than 0.05 eV below this path's.", "HSE06-D3(BJ)'s exact exchange is on VASP's coarser grid (PRECFOCK = Fast). "], "states": {"about": "All of these are r²SCAN+rVV10's, unless a key names another method. An atom's number is its place in the cell, and a bonded neighbour is any atom within about 1.3 times the sum of the covalent radii, which at a saddle can be a mere contact. Energies count from the surface before the step, with any arriving gas far away. An imaginary wavenumber is from DFT's curvature along a direction that the optimiser's model gave, so its size is roughly a lower limit. Stiff vibrations are the harmonic ones above 1300 cm⁻¹, of the atoms around the reacting bonds alone. A slab's gap and edges are those of the whole thin slab at its k-points, surface states and underside included, so they aren't the material's own. Those points omit Γ, so they can overstate even the slab's gap, and serve only to compare states. Where a molecule has no bound empty level, its LUMO is a state of its box. The dipole is the whole cell's, and is positive where its positive end is on top. Bader's charges are left out where their basins were doubtful, and on a slab with covalent bonds between like atoms, where their signs can mislead. Hirshfeld's are on another scale, and are usually several times smaller. ", "in_order": [{"state": "the surface before the step", "is": "a minimum", "lengths_Å": {"O81–H82": 0.96}, "stiff_vibrations_per_cm": [3783, 3785], "bonded_neighbours_Å": {"O75": "H76 0.96, Si50 1.67", "O81": "H82 0.96, Si55 1.67", "H82": "O81 0.96"}, "hirshfeld_charges_e": {"O75": -0.3, "O81": -0.3, "H82": 0.17}, "gap_eV": {"r²SCAN+rVV10": 1.55, "HSE06-D3(BJ)": 1.99}, "band_edges_from_the_vacuum_eV": {"r²SCAN+rVV10": {"highest_filled": -4.94, "lowest_empty": -3.39}, "HSE06-D3(BJ)": {"highest_filled": -5.25, "lowest_empty": -3.26}}, "dipole_e_Å": 0.22}, {"state": "the arriving gas", "is": "a molecule of MgC₁₀H₁₀", "lengths_Å": {"Mg85–C86": 2.32, "Mg85–C87": 2.32, "Mg85–C88": 2.32, "Mg85–C89": 2.32, "Mg85–C90": 2.32}, "bonded_neighbours_Å": {"Mg85": "10 C at 2.32 to 2.32", "C86": "H91 1.08, C87 1.42, C90 1.42, Mg85 2.32", "C87": "H92 1.08, C88 1.42, C86 1.42, Mg85 2.32", "C88": "H93 1.08, C87 1.42, C89 1.42, Mg85 2.32", "C89": "H94 1.08, C88 1.42, C90 1.42, Mg85 2.32", "C90": "H95 1.08, C86 1.42, C89 1.42, Mg85 2.32"}, "hirshfeld_charges_e": {"Mg85": 0.47, "C86": -0.1, "C87": -0.1, "C88": -0.1, "C89": -0.1, "C90": -0.1}, "homo_lumo_gap_eV": {"r²SCAN+rVV10": 5.28, "HSE06-D3(BJ)": 5.42}}, {"state": "the path's start", "is": "a minimum", "energy_eV": -0.74, "lengths_Å": {"H82–C86": 1.91, "Mg85–O81": 2.14, "O81–H82": 1.0, "Mg85–O75": 2.17, "Mg85–C86": 3.18, "Mg85–C87": 2.5, "Mg85–C88": 2.42, "Mg85–C89": 3.09, "Mg85–C90": 3.48}, "bonded_neighbours_Å": {"O75": "H76 1.00, Si50 1.70, Mg85 2.17", "O81": "H82 1.00, Si55 1.69, Mg85 2.14", "H82": "O81 1.00", "Mg85": "O81 2.14, O75 2.17, C99 2.33, C100 2.36, C98 2.38, C88 2.42, C96 2.43, C97 2.44, C87 2.50", "C86": "H91 1.09, C90 1.41, C87 1.42", "C87": "H92 1.08, C88 1.42, C86 1.42, Mg85 2.50", "C88": "H93 1.08, C87 1.42, C89 1.42, Mg85 2.42", "C89": "H94 1.09, C90 1.41, C88 1.42", "C90": "H95 1.08, C89 1.41, C86 1.41"}, "hirshfeld_charges_e": {"O75": -0.26, "O81": -0.25, "H82": 0.12, "Mg85": 0.45, "C86": -0.1, "C87": -0.09, "C88": -0.1, "C89": -0.1, "C90": -0.09}, "gap_eV": {"r²SCAN+rVV10": 1.45, "HSE06-D3(BJ)": 1.96}, "dipole_e_Å": -0.25}, {"state": "the saddle", "is": "a saddle", "energy_eV": -0.5, "lengths_Å": {"H82–C86": 1.36, "Mg85–O81": 2.03, "O81–H82": 1.28, "Mg85–O75": 2.18, "Mg85–C86": 3.14, "Mg85–C87": 2.59, "Mg85–C88": 2.6, "Mg85–C89": 3.22, "Mg85–C90": 3.52}, "angles_deg": {"O81–H82–C86": 164, "Mg85–C86–H82": 47, "H82–O81–Mg85": 92, "C86–Mg85–O81": 56, "C87–Mg85–O81": 79, "C88–Mg85–O81": 102, "C89–Mg85–O81": 89, "C90–Mg85–O81": 66}, "imaginary_wavenumber_per_cm": 1054, "bonded_neighbours_Å": {"O75": "H76 0.98, Si50 1.71, Mg85 2.18", "O81": "Si55 1.65, Mg85 2.03", "H82": "C86 1.36", "Mg85": "O81 2.03, O75 2.18, C99 2.32, C100 2.37, C98 2.37, C96 2.44, C97 2.44, C87 2.59, C88 2.60", "C86": "H91 1.09, H82 1.36, C90 1.44, C87 1.45", "C87": "H92 1.08, C88 1.39, C86 1.45, Mg85 2.59", "C88": "H93 1.08, C87 1.39, C89 1.44, Mg85 2.60", "C89": "H94 1.08, C90 1.38, C88 1.44", "C90": "H95 1.08, C89 1.38, C86 1.44"}, "hirshfeld_charges_e": {"O75": -0.25, "O81": -0.31, "H82": 0.07, "Mg85": 0.46, "C86": -0.1, "C87": -0.05, "C88": -0.07, "C89": -0.08, "C90": -0.06}, "gap_eV": {"r²SCAN+rVV10": 1.54, "HSE06-D3(BJ)": 1.98}, "dipole_e_Å": -0.03}, {"state": "the path's end", "is": "a minimum", "energy_eV": -0.92, "lengths_Å": {"H82–C86": 1.1, "Mg85–O81": 1.92, "O81–H82": 2.37, "Mg85–O75": 2.19, "Mg85–C86": 3.43, "Mg85–C87": 2.68, "Mg85–C88": 2.76, "Mg85–C89": 3.53, "Mg85–C90": 3.85}, "bonded_neighbours_Å": {"O75": "H76 0.97, Si50 1.73, Mg85 2.19", "O81": "Si55 1.60, Mg85 1.92", "H82": "C86 1.10", "Mg85": "O81 1.92, O75 2.19, C99 2.34, C98 2.38, C100 2.38, C96 2.45, C97 2.45, C87 2.68", "C86": "H91 1.10, H82 1.10, C90 1.49, C87 1.49", "C87": "H92 1.08, C88 1.36, C86 1.49, Mg85 2.68", "C88": "H93 1.08, C87 1.36, C89 1.46", "C89": "H94 1.08, C90 1.35, C88 1.46", "C90": "H95 1.08, C89 1.35, C86 1.49"}, "hirshfeld_charges_e": {"O75": -0.25, "O81": -0.41, "H82": 0.06, "Mg85": 0.46, "C86": -0.07, "C87": -0.03, "C88": -0.04, "C89": -0.05, "C90": -0.03}, "gap_eV": {"r²SCAN+rVV10": 1.49, "HSE06-D3(BJ)": 1.93}, "dipole_e_Å": 0.28}, {"state": "the surface after the step", "is": "a minimum", "lengths_Å": {"Mg85–O81": 1.88, "Mg85–O75": 2.07}, "stiff_vibrations_per_cm": [3730], "bonded_neighbours_Å": {"O75": "H76 0.97, Si50 1.73, Mg85 2.07", "O81": "Si55 1.60, Mg85 1.88", "Mg85": "O81 1.88, O75 2.07, C96 2.32, C100 2.32, C97 2.34, C99 2.36, C98 2.37"}, "hirshfeld_charges_e": {"O75": -0.24, "O81": -0.43, "Mg85": 0.51}, "gap_eV": {"r²SCAN+rVV10": 1.5, "HSE06-D3(BJ)": 1.94}, "band_edges_from_the_vacuum_eV": {"r²SCAN+rVV10": {"highest_filled": -5.16, "lowest_empty": -3.66}, "HSE06-D3(BJ)": {"highest_filled": -5.45, "lowest_empty": -3.51}}, "dipole_e_Å": 0.05}, {"state": "the leaving gas", "is": "a molecule of C₅H₆", "lengths_Å": {"H82–C86": 1.1}, "bonded_neighbours_Å": {"H82": "C86 1.10", "C86": "H91 1.10, H82 1.10, C90 1.50, C87 1.50", "C87": "H92 1.08, C88 1.35, C86 1.50", "C88": "H93 1.08, C87 1.35, C89 1.46", "C89": "H94 1.08, C90 1.35, C88 1.46", "C90": "H95 1.08, C89 1.35, C86 1.50"}, "hirshfeld_charges_e": {"H82": 0.06, "C86": -0.07, "C87": -0.05, "C88": -0.06, "C89": -0.06, "C90": -0.05}, "homo_lumo_gap_eV": {"r²SCAN+rVV10": 4.14, "HSE06-D3(BJ)": 4.99}}]}, "structures": {"about": "Positions in Å of the reacting groups and the atoms that hold them, with the vacuum along +z. The slab is periodic in its plane, so two bonded atoms may be printed a cell apart. The minima and saddles are r²SCAN+rVV10's.", "the path's start": "Si50 6.06 7.64 14.97; Si55 8.67 10.24 14.97; O75 5.97 8.13 16.59; H76 5.31 8.84 16.83; O81 8.17 10.30 16.59; H82 7.54 11.02 16.87; Mg85 7.44 8.86 18.00; C86 6.24 11.81 18.03; C87 6.56 10.93 19.09; C88 5.57 9.91 19.12; C89 4.65 10.17 18.07; C90 5.07 11.34 17.40; H91 6.76 12.73 17.80; H92 7.35 11.06 19.81; H93 5.47 9.15 19.88; H94 3.72 9.64 17.90; H95 4.57 11.80 16.57; C96 8.78 8.46 19.98; C97 7.78 7.45 19.96; C98 7.96 6.68 18.79; C99 9.08 7.20 18.08; C100 9.59 8.30 18.83; H101 8.91 9.21 20.74; H102 7.02 7.31 20.71; H103 7.36 5.83 18.50; H104 9.51 6.79 17.19; H105 10.44 8.91 18.56", "the saddle": "Si50 6.06 7.64 14.96; Si55 8.65 10.24 15.05; O75 5.96 8.13 16.59; H76 5.32 8.86 16.77; O81 8.13 10.27 16.61; H82 7.29 11.10 17.10; Mg85 7.55 8.83 17.90; C86 6.41 11.75 17.90; C87 6.64 10.95 19.08; C88 5.62 10.01 19.19; C89 4.67 10.26 18.15; C90 5.13 11.33 17.39; H91 6.79 12.76 17.79; H92 7.49 11.06 19.75; H93 5.53 9.26 19.96; H94 3.74 9.73 18.00; H95 4.63 11.75 16.53; C96 8.78 8.42 19.97; C97 7.74 7.45 19.91; C98 7.95 6.65 18.76; C99 9.12 7.13 18.10; C100 9.63 8.22 18.86; H101 8.90 9.17 20.73; H102 6.94 7.33 20.62; H103 7.34 5.82 18.45; H104 9.58 6.69 17.23; H105 10.51 8.79 18.62", "the path's end": "Si50 6.05 7.66 14.94; Si55 8.63 10.26 15.10; O75 5.89 8.20 16.58; H76 5.24 8.92 16.67; O81 8.09 10.32 16.60; H82 6.79 12.08 17.50; Mg85 7.56 8.93 17.81; C86 6.02 11.96 18.29; C87 6.39 10.87 19.23; C88 5.41 9.93 19.22; C89 4.36 10.34 18.28; C90 4.71 11.52 17.73; H91 5.95 12.93 18.79; H92 7.27 10.87 19.86; H93 5.37 9.03 19.83; H94 3.45 9.79 18.09; H95 4.15 12.08 17.01; C96 8.77 8.57 19.90; C97 7.72 7.62 19.87; C98 7.92 6.77 18.76; C99 9.11 7.20 18.10; C100 9.63 8.31 18.81; H101 8.91 9.34 20.65; H102 6.92 7.53 20.60; H103 7.30 5.94 18.47; H104 9.56 6.73 17.24; H105 10.52 8.87 18.55"}, "notes_on_the_results": {"doubts": ["The path starts where Mg85–C86, Mg85–C89 and Mg85–C90 parted already. No path up to there was converged, so a higher saddle may come first."]}, "run_times": ["search for the step's paths with the learned potential PET-MAD and D3(BJ) (105 atoms): 3,158 s on 16 vCPUs (Intel Xeon).", "first guesses at the step's saddles with the learned potential PET-MAD and D3(BJ) (105 atoms): 460 s on 16 vCPUs (AMD EPYC).", "searches for saddles and their ends with a learned potential, and not DFT, 3 runs (105 atoms): 15 to 194 s each on one shared H100.", "relaxations with a learned potential, and not DFT, 2 runs (94 to 105 atoms): 37 to 54 s each on one shared H100.", "checks of the proposed structures with the learned potential PET-MAD and D3(BJ), 2 runs (105 atoms): 72 to 555 s each on 8 vCPUs (AMD EPYC).", "search for the lowest product with the learned potential PET-MAD and D3(BJ) (105 atoms): 537 s on 16 vCPUs (AMD EPYC).", "single points of a molecule or a capped cluster in HSE06-D3(BJ), ωB97M-V, r²SCAN+rVV10, in a triple-zeta basis, in PySCF, 2 runs (11 to 13 atoms): 46 to 83 s each on 8 vCPUs (AMD EPYC).", "single points of a molecule or a capped cluster in HSE06-D3(BJ), ωB97M-V, r²SCAN+rVV10, in a triple-zeta basis, in PySCF, 5 runs (21 to 34 atoms): 198 to 503 s each on 16 vCPUs (AMD EPYC, Intel Xeon)."]}